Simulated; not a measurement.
{"formula": "Cs2ZnP2Se6", "space_group": "P-1", "property": "spin–orbit splittings at the band edges", "method": {"name": "r²SCAN with spin–orbit coupling", "program": "dft", "known_error": "In our tests on 11 semiconductors with no atom heavier than tellurium, r²SCAN's split-off energies were typically 5% under the measured ones (in Carrier and Wei, arXiv:cond-mat/0403409), while its gaps are usually too narrow, and its spin splittings have had only one test against measurement (Sakano et al., arXiv:1205.3005)."}, "notes": ["The bands, and so the gap, were made self-consistent with spin–orbit coupling, with no atom moved.", "The crystal has an inversion, which with time reversal keeps every level twofold, so no band's spins are split.", "Coordinates of k are in the reciprocal axes of the conventional cell.", "The remaining notes are on the crystal's structure and ground state.", "The gap in r²SCAN+rVV10 is typically 20 to 30% too narrow, by our tests."], "structure": {"cell": {"a": 7.676, "b": 7.634, "c": 12.689, "alpha": 104.26, "beta": 96.4, "gamma": 109.75}, "sites": [["Cs", "2i", 0.0971, 0.2593, 0.3997], ["Cs", "2i", 0.198, 0.4035, 0.1079], ["Zn", "2i", 0.452, 0.0329, 0.7513], ["P", "2i", 0.3474, 0.8918, 0.9712], ["P", "2i", 0.412, 0.8374, 0.4626], ["Se", "2i", 0.1338, 0.7767, 0.3711], ["Se", "2i", 0.2205, 0.0348, 0.8705], ["Se", "2i", 0.2432, 0.9041, 0.1278], ["Se", "2i", 0.3214, 0.6066, 0.8773], ["Se", "2i", 0.4083, 0.7245, 0.6075], ["Se", "2i", 0.4148, 0.2594, 0.6493]], "relaxed_in": "r²SCAN+rVV10", "starting_structure": "a calculated one from the Materials Cloud three-dimensional crystals database, as copied in the data set Massive Atomic Diversity"}, "values": {"r²SCAN_gap_without_the_coupling_eV": 2.25, "r²SCAN_gap_with_the_coupling_eV": 2.24, "valence_top_at": "zone-boundary point k = (0.5, 0, 0)", "conduction_bottom_at": "Γ", "valence_spin_splitting_meV": 0, "valence_spin_splitting_coefficient_α_eV_Å": 0, "conduction_spin_splitting_meV": 0, "conduction_spin_splitting_coefficient_α_eV_Å": 0}, "ground_state": {"method": "r²SCAN+rVV10", "program": "dft", "energy_above_hull_meV_per_atom": 0, "magnetic_order": "none"}, "notes_on_the_results": {"notes": ["Without the coupling, neither edge is a threefold level that lies clear of the other bands, so no split-off energy is given."]}, "run_times": {"this_property": ["r²SCAN single point (22 atoms, 18 k-points): 28 s on 4 vCPUs (AMD EPYC).", "r²SCAN single point (22 atoms, 75 k-points): 29 s on 16 vCPUs (AMD EPYC).", "r²SCAN single point with band energies, 3 runs (22 atoms, 18 k-points): from 13 s (bands at 15 k-points) to 34 s (bands at 95 k-points) on 16 vCPUs (AMD EPYC), summing to 74 s.", "r²SCAN+SOC single point with band energies (22 atoms, 18 k-points, with a search for the band edges over many further k-points): 32 s on 16 vCPUs (AMD EPYC).", "Together these used 38 vCPU-minutes."]}}